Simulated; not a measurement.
{"formula": "K2ThS3", "space_group": "C2/m", "property": "electric field gradients and quadrupole couplings", "method": {"name": "r²SCAN+rVV10", "program": "dft", "known_error": "In our tests on 74 crystals, 83 quadrupole couplings of various elements lay typically 10% from the measured ones, and within 25% four times in five, though small ones can be far off."}, "notes": ["The gradients are for atoms at rest. Vzz is the tensor's principal value of largest size. A coupling is the size of eQVzz/h, for the isotope's tabulated quadrupole moment Q (Stone, IAEA, INDC(NDS)-0833, 2021). A site's number counts its element's sites in the structure's order.", "Spin–orbit coupling is left out, which can move the gradients at and beside Th. In our tests it moved some heavy elements' by next to nothing, and Bi's in Bi₂Se₃ by over half.", "We haven't compared a gradient at Th with measurement, so the known error doesn't cover it.", "The remaining notes are on the crystal's structure and ground state.", "The gap in r²SCAN+rVV10 is typically 20 to 30% too narrow, by our tests."], "values": {"sites": {"K1": {"Vzz_1e21_V_per_m2": -2.58, "asymmetry": 0.3, "Vzz_axis": "at 14° to its shortest bond (to S)", "isotope": "39K", "quadrupole_coupling_size_MHz": 3.76, "highest_NQR_line_MHz": 1.91}, "K2": {"Vzz_1e21_V_per_m2": 1.46, "asymmetry": 0.13, "Vzz_axis": "at 62° to its shortest bond (to S)", "isotope": "39K", "quadrupole_coupling_size_MHz": 2.14, "highest_NQR_line_MHz": 1.07}, "K3": {"Vzz_1e21_V_per_m2": -1.69, "asymmetry": 0.51, "Vzz_axis": "at 41° to its shortest bond (to S)", "isotope": "39K", "quadrupole_coupling_size_MHz": 2.46, "highest_NQR_line_MHz": 1.28}, "Th": {"Vzz_1e21_V_per_m2": 6.28, "asymmetry": 0.26, "isotope": "229Th", "quadrupole_coupling_size_MHz": 472, "highest_NQR_line_MHz": 140}, "S1": {"Vzz_1e21_V_per_m2": 0.39, "asymmetry": 0.42, "isotope": "33S", "quadrupole_coupling_size_MHz": 0.652, "highest_NQR_line_MHz": 0.335}, "S2": {"Vzz_1e21_V_per_m2": 0.34, "asymmetry": 0.47, "isotope": "33S", "quadrupole_coupling_size_MHz": 0.577, "highest_NQR_line_MHz": 0.299}}}, "structure": {"cell": {"a": 7.395, "b": 12.785, "c": 7.67, "beta": 108.87}, "sites": [["K", "2a", 0, 0, 0], ["K", "2d", 0, 0.5, 0.5], ["K", "4g", 0, 0.3446, 0], ["Th", "4h", 0, 0.1678, 0.5], ["S", "4i", 0.2036, 0, 0.711], ["S", "8j", 0.2431, 0.1845, 0.2858]], "relaxed_in": "r²SCAN+rVV10", "starting_structure": "a calculated one from the Alexandria database"}, "ground_state": {"method": "r²SCAN+rVV10", "program": "dft", "energy_above_hull_meV_per_atom": 0, "magnetic_order": "none"}, "run_times": {"this_property": ["r²SCAN+rVV10 single point with electric field gradients (12 atoms, 5×5×5 k-mesh): 13 s on 16 vCPUs (Intel Xeon)."]}}